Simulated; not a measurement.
{"formula": "Zr6AgBi", "space_group": "Fmmm", "property": "plasma frequency and Fermi velocity", "method": {"name": "r²SCAN", "program": "The DFT code and BoltzTraP2 26.3.1", "known_error": "In our tests on 28 metals, its plasma frequencies missed the measured ones by 13% in the median and were mostly too high, most of all in the magnets Fe and FeSn, at 1.7 and 2.6 times the measured."}, "notes": ["BoltzTraP2 interpolated the bands from 1352 irreducible k-points. The sums over the Fermi surface are at 300 K, without spin–orbit coupling. The plasma frequency is Drude's, unscreened. All electrons are taken to have one mean free path λ, which isn't calculated. Correlations that make electrons heavier are left out."], "values": {"plasma_frequency_eV": 3.08, "rms_fermi_velocity_1e5_m_per_s": 2.91, "resistivity_times_mean_free_path_1e-16_ohm_m2": 16.0, "lowest_plasma_frequency_eV": 2.16, "highest_plasma_frequency_eV": 3.99, "resistivity_times_mean_free_path_along_best_axis_1e-16_ohm_m2": 9.88, "resistivity_times_mean_free_path_along_worst_axis_1e-16_ohm_m2": 29.9}, "structure": {"cell": {"a": 6.729, "b": 7.866, "c": 13.608}, "sites": [["Zr", "8i", 0, 0, 0.2487], ["Zr", "16j", 0.25, 0.25, 0.1244], ["Ag", "4a", 0, 0, 0], ["Bi", "4b", 0, 0, 0.5]], "relaxed_in": "r²SCAN", "starting_structure": "a calculated one from the Alexandria database"}, "ground_state": {"method": "r²SCAN", "program": "dft", "energy_above_hull_meV_per_atom": 81, "magnetic_order": "none"}, "notes_on_the_results": {"notes": ["The plasma frequency is 3.99 eV along a, 2.80 along b and 2.16 along c, with a root mean square of 3.08. On their own k-mesh, these sums have 0.96 states per eV and atom at the Fermi level.", "The resistivity times λ is 9.88 × 10⁻¹⁶ Ω m² along a, 18.8 along b and 29.9 along c, with a harmonic mean of 16.0."]}, "run_times": {"this_property": ["r²SCAN single point with band energies (8 atoms, 256 k-points, bands at 83 k-points): 21 s on 4 vCPUs (AMD EPYC).", "r²SCAN single point with band energies, 6 runs (8 atoms, 256 k-points): from 12 s (bands at 212 k-points) to 39 s (bands at 1,352 k-points) on 16 vCPUs (AMD EPYC), summing to 1.9 min.", "BoltzTraP2, band interpolation and Boltzmann transport, 4 runs (8 atoms, 8 bands): from 3 s (83 irreducible k-points) to 11 s (1,352 irreducible k-points) on 4 vCPUs (AMD EPYC), summing to 22 s.", "Together these used 33 vCPU-minutes."]}}